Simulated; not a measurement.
{"material": "amorphous Hf₀.₆Ti₀.₄O₂ on monolayer MoSe₂", "family": "amorphous insulators on monolayer channels", "design": {"channel": "MoSe2", "host": "Hf", "guest": "Ti", "share": 0.4, "nitrogen": 0}, "what": "one cell of amorphous Hf₀.₆Ti₀.₄O₂", "formula": "Hf21Ti14O70", "method": "Quenched from the melt with the learned potential PET-MAD, which also gave the vibrations, and relaxed with its cell in r²SCAN (our DFT code). The gap with vibrations is from one snapshot, so its difference from the gap at rest is noisy. A gap is at Γ. It passes over one filled level for every 20 anions, and up to as many empty ones that are spread over fewer than ten atoms. The optical permittivity is from r²SCAN in VASP.", "check_against_measurements": {"summary": "This method failed its check, against 20 barriers for holes by photoemission on MoS₂ and WS₂ of one or more layers. A change of insulator was 1.31 eV off (root mean square), where 0.5 was allowed and predicting no change gives 1.28. The values were 1.0 eV off, and the worst, one each of TiO₂ and ZnO, 2.5 eV. Three changes of channel on silica were 0.95 eV off, against 0.57. Six conduction edges by internal photoemission were from 0.4 eV too low to 1.4 eV too high. These figures are from before hydrogen was tethered to the anions in the melt. The channel's gap, which the barrier for electrons subtracts, is unchecked, as are the density, the permittivity and the bonds.", "properties": {}}, "caveats": ["By our own rule, a cell is partly crystallised if its cations' strongest Bragg peak is over half a perfect crystal's. Glassy ones have 0.15 to 0.4 of it, and some lie between.", "The hybrid's gaps of these glasses can miss those of real films by about 2 eV either way. Silica's is 9.9 eV against a measured 8.9 (Afanas'ev and Stesmans, 2000)."], "quench_ps": 14.1, "partly_crystallised": false, "density_g_cm3": 6.932, "optical_permittivity_zz": 4.482, "gap_ev": {"r2scan": 3.72, "hse06": 4.968, "dielectric_dependent_pbe0": 5.472, "dielectric_dependent_pbe0_with_vibrations": 5.33}, "cations": {"Hf": {"anions_around": 6.524, "median_bond_angstrom": 2.101}, "Ti": {"anions_around": 5.143, "median_bond_angstrom": 1.913}}, "largest_force_left_ev_angstrom": 0.021, "structure_from_learned_potential": {"lattice_angstrom": [[11.05, 0.0, 0.0], [0.0, 11.05, 0.0], [0.0, 0.0, 11.05]], "sites_fractional": [["Hf", 0.0834, 0.1571, 0.0292], ["O", 0.893, 0.4835, 0.3099], ["O", 0.848, 0.9414, 0.0455], ["Hf", 0.7024, 0.1984, 0.3661], ["O", 0.7115, 0.5105, 0.1403], ["O", 0.3372, 0.3255, 0.4805], ["O", 0.1314, 0.9918, 0.0967], ["O", 0.1836, 0.9934, 0.6113], ["O", 0.2222, 0.473, 0.0664], ["O", 0.7651, 0.7623, 0.2432], ["O", 0.0988, 0.2559, 0.1805], ["O", 0.8871, 0.2445, 0.4003], ["O", 0.7143, 0.9045, 0.7292], ["O", 0.2894, 0.0314, 0.8341], ["Ti", 0.7957, 0.7845, 0.0721], ["Hf", 0.3108, 0.8923, 0.5347], ["Ti", 0.4228, 0.1825, 0.4104], ["O", 0.6604, 0.5708, 0.8856], ["Hf", 0.6984, 0.2413, 0.8072], ["Ti", 0.6029, 0.3807, 0.0911], ["O", 0.7569, 0.0493, 0.26], ["Hf", 0.3943, 0.2035, 0.8376], ["Hf", 0.4786, 0.4599, 0.4211], ["O", 0.4915, 0.8677, 0.9033], ["O", 0.5349, 0.1432, 0.2893], ["O", 0.678, 0.0623, 0.4839], ["O", 0.2929, 0.2018, 0.6838], ["Ti", 0.7568, 0.5929, 0.2884], ["O", 0.0228, 0.0671, 0.8618], ["O", 0.6443, 0.8367, 0.5178], ["O", 0.3153, 0.1445, 0.2826], ["O", 0.583, 0.2165, 0.0685], ["Hf", 0.3738, 0.5186, 0.1451], ["Hf", 0.6257, 0.7477, 0.8426], ["O", 0.5475, 0.8603, 0.2762], ["Ti", 0.2605, 0.365, 0.629], ["O", 0.2207, 0.5355, 0.6345], ["O", 0.7103, 0.6567, 0.6814], ["O", 0.8161, 0.2332, 0.6672], ["Ti", 0.1101, 0.4411, 0.9573], ["Hf", 0.0716, 0.7144, 0.7545], ["O", 0.9539, 0.8673, 0.6889], ["Hf", 0.0325, 0.9519, 0.4948], ["Hf", 0.6984, 0.9021, 0.3549], ["Ti", 0.803, 0.5129, 0.683], ["Ti", 0.9577, 0.5608, 0.4588], ["O", 0.7401, 0.3465, 0.9634], ["Hf", 0.8096, 0.7847, 0.5941], ["O", 0.5797, 0.0047, 0.0828], ["O", 0.4957, 0.399, 0.2268], ["Ti", 0.3458, 0.8781, 0.829], ["Ti", 0.3501, 0.6352, 0.6443], ["Hf", 0.5203, 0.4775, 0.7951], ["Hf", 0.2321, 0.7002, 0.3408], ["O", 0.336, 0.5385, 0.331], ["O", 0.27, 0.8023, 0.962], ["O", 0.095, 0.0256, 0.3467], ["O", 0.2421, 0.7723, 0.7132], ["O", 0.7496, 0.2787, 0.2045], ["O", 0.3554, 0.1885, 0.0148], ["O", 0.9922, 0.1036, 0.5947], ["O", 0.4386, 0.8845, 0.6714], ["O", 0.4606, 0.5077, 0.6017], ["O", 0.8933, 0.6572, 0.0701], ["O", 0.869, 0.8926, 0.4527], ["O", 0.3483, 0.3883, 0.7803], ["O", 0.1402, 0.8051, 0.4805], ["O", 0.4886, 0.4768, 0.0087], ["Ti", 0.2283, 0.0053, 0.2524], ["O", 0.5385, 0.309, 0.8638], ["O", 0.1338, 0.2804, 0.8984], ["O", 0.9686, 0.4257, 0.0532], ["O", 0.5535, 0.1252, 0.7437], ["O", 0.358, 0.7127, 0.4985], ["O", 0.1055, 0.5749, 0.8637], ["O", 0.8287, 0.661, 0.4407], ["O", 0.9138, 0.1803, 0.0785], ["O", 0.4246, 0.0484, 0.5053], ["O", 0.6704, 0.4106, 0.7046], ["O", 0.6264, 0.5532, 0.373], ["O", 0.6327, 0.7522, 0.0364], ["O", 0.3817, 0.6943, 0.1644], ["O", 0.951, 0.6436, 0.6297], ["Hf", 0.8764, 0.944, 0.8527], ["Hf", 0.1288, 0.1283, 0.7216], ["O", 0.3006, 0.888, 0.3463], ["O", 0.7653, 0.0939, 0.8923], ["O", 0.5639, 0.2958, 0.4481], ["O", 0.1018, 0.5855, 0.3953], ["Hf", 0.4841, 0.8389, 0.1132], ["O", 0.8932, 0.4339, 0.5559], ["Hf", 0.7397, 0.1101, 0.0842], ["Hf", 0.9353, 0.3215, 0.2101], ["Ti", 0.4533, 0.115, 0.1319], ["Hf", 0.8153, 0.5169, 0.9782], ["O", 0.3586, 0.9722, 0.1303], ["O", 0.1419, 0.7576, 0.189], ["O", 0.4548, 0.6542, 0.7844], ["O", 0.0972, 0.3026, 0.6322], ["Hf", 0.5838, 0.9892, 0.622], ["O", 0.0335, 0.8188, 0.9046], ["O", 0.8021, 0.7757, 0.8895], ["Ti", 0.9334, 0.2619, 0.563], ["Ti", 0.134, 0.8299, 0.0423], ["O", 0.8887, 0.4852, 0.8131]]}, "structure_after_r2scan": {"lattice_angstrom": [[10.911, 0.279, 0.279], [0.279, 11.331, -0.206], [0.279, -0.206, 10.749]], "sites_fractional": [["Hf", 0.0945, 0.1372, 0.022], ["O", 0.8988, 0.475, 0.3051], ["O", 0.8464, 0.9351, 0.0418], ["Hf", 0.695, 0.1958, 0.3709], ["O", 0.7286, 0.4997, 0.1387], ["O", 0.3248, 0.3479, 0.4836], ["O", 0.1281, 0.9808, 0.1036], ["O", 0.1882, 0.9948, 0.6108], ["O", 0.24, 0.4684, 0.0654], ["O", 0.7616, 0.7546, 0.2383], ["O", 0.1008, 0.2298, 0.1856], ["O", 0.879, 0.2405, 0.3935], ["O", 0.7114, 0.9023, 0.7285], ["O", 0.2849, 0.043, 0.8386], ["Ti", 0.7943, 0.7789, 0.0601], ["Hf", 0.3196, 0.89, 0.53], ["Ti", 0.4026, 0.1859, 0.435], ["O", 0.693, 0.5772, 0.8718], ["Hf", 0.6807, 0.2374, 0.8045], ["Ti", 0.6243, 0.374, 0.0961], ["O", 0.7498, 0.0501, 0.2559], ["Hf", 0.3706, 0.2179, 0.8426], ["Hf", 0.4765, 0.46, 0.4268], ["O", 0.4902, 0.8803, 0.9049], ["O", 0.5106, 0.1582, 0.2899], ["O", 0.6704, 0.062, 0.4828], ["O", 0.2978, 0.2139, 0.6675], ["Ti", 0.7587, 0.5916, 0.2885], ["O", 0.028, 0.0561, 0.8556], ["O", 0.6435, 0.8393, 0.5126], ["O", 0.2763, 0.1429, 0.3496], ["O", 0.593, 0.2172, 0.0388], ["Hf", 0.3864, 0.5237, 0.1446], ["Hf", 0.6295, 0.7578, 0.836], ["O", 0.5454, 0.8753, 0.2739], ["Ti", 0.2384, 0.3767, 0.6376], ["O", 0.212, 0.5606, 0.649], ["O", 0.6998, 0.6621, 0.6689], ["O", 0.787, 0.2217, 0.644], ["Ti", 0.1496, 0.434, 0.939], ["Hf", 0.0811, 0.6953, 0.7481], ["O", 0.9583, 0.8621, 0.6793], ["Hf", 0.0278, 0.9466, 0.5101], ["Hf", 0.7003, 0.9033, 0.3496], ["Ti", 0.8023, 0.5212, 0.6951], ["Ti", 0.9587, 0.5504, 0.4543], ["O", 0.7387, 0.3517, 0.9449], ["Hf", 0.8095, 0.7818, 0.5888], ["O", 0.5845, 0.0077, 0.0762], ["O", 0.5021, 0.4003, 0.2258], ["Ti", 0.3427, 0.8887, 0.835], ["Ti", 0.3564, 0.6433, 0.6529], ["Hf", 0.541, 0.4949, 0.8101], ["Hf", 0.2305, 0.7012, 0.339], ["O", 0.3379, 0.5415, 0.3316], ["O", 0.282, 0.8142, 0.9807], ["O", 0.0717, 0.0111, 0.3484], ["O", 0.2452, 0.7771, 0.7271], ["O", 0.7416, 0.2742, 0.2007], ["O", 0.3538, 0.2018, 0.0261], ["O", 0.9942, 0.1124, 0.5971], ["O", 0.4392, 0.8816, 0.6744], ["O", 0.4564, 0.5041, 0.6178], ["O", 0.8959, 0.6517, 0.0548], ["O", 0.8706, 0.8875, 0.4504], ["O", 0.2853, 0.4004, 0.8093], ["O", 0.1474, 0.8033, 0.489], ["O", 0.5144, 0.4821, 0.0066], ["Ti", 0.2165, 0.0139, 0.2664], ["O", 0.5102, 0.3243, 0.8298], ["O", 0.1538, 0.2489, 0.8894], ["O", 0.989, 0.4052, 0.0438], ["O", 0.5425, 0.1201, 0.7589], ["O", 0.3693, 0.7093, 0.5013], ["O", 0.1066, 0.5754, 0.8798], ["O", 0.8328, 0.6579, 0.434], ["O", 0.9184, 0.1738, 0.0693], ["O", 0.4277, 0.0408, 0.5111], ["O", 0.6817, 0.4132, 0.7052], ["O", 0.6251, 0.5522, 0.3745], ["O", 0.6281, 0.7559, 0.0329], ["O", 0.3871, 0.6974, 0.1705], ["O", 0.9462, 0.6393, 0.6297], ["Hf", 0.8834, 0.941, 0.847], ["Hf", 0.131, 0.1364, 0.7197], ["O", 0.2951, 0.8868, 0.3386], ["O", 0.7724, 0.0945, 0.8793], ["O", 0.5566, 0.2991, 0.458], ["O", 0.1043, 0.5862, 0.3981], ["Hf", 0.4719, 0.8482, 0.1156], ["O", 0.8888, 0.43, 0.5549], ["Hf", 0.7458, 0.104, 0.0762], ["Hf", 0.9382, 0.3103, 0.2031], ["Ti", 0.4647, 0.1229, 0.1243], ["Hf", 0.8449, 0.5003, 0.9751], ["O", 0.3588, 0.999, 0.1398], ["O", 0.1341, 0.7433, 0.1896], ["O", 0.4619, 0.6616, 0.7965], ["O", 0.0872, 0.311, 0.6368], ["Hf", 0.5776, 0.9902, 0.6258], ["O", 0.0417, 0.8124, 0.9012], ["O", 0.8088, 0.7768, 0.8774], ["Ti", 0.9192, 0.2614, 0.5584], ["Ti", 0.1291, 0.8231, 0.0474], ["O", 0.9121, 0.4739, 0.8012]]}, "run_times": ["r²SCAN and HSE06 on the channel in our DFT code, 2 runs (3 to 12 atoms): 10 to 58 s each on 16 vCPUs (AMD EPYC).", "melt, quench and vibrations of the glass with PET-MAD, 6 runs (105 atoms): 1,919 to 3,175 s each on 4 vCPUs (AMD EPYC).", "r²SCAN relaxation of the glass in our DFT code, 6 runs (105 atoms): 136 to 359 s each on 16 vCPUs (AMD EPYC).", "levels of the glass in our DFT code, once with HSE06 and twice with dielectric-dependent PBE0, 6 runs (105 atoms): 445 to 846 s each on 16 vCPUs (AMD EPYC, Intel Xeon).", "melt and quench of the film with PET-MAD, 16 runs (132 atoms): 1,866 to 3,560 s each on 4 vCPUs (AMD EPYC).", "relaxation of the sheet on the film with PET-MAD and D3, 16 runs (168 atoms): 516 to 724 s each on 4 vCPUs (AMD EPYC).", "r²SCAN+rVV10 relaxation of the stack in our DFT code, 16 runs (168 atoms): 108 to 250 s each on 16 vCPUs (AMD EPYC, Intel Xeon)."]}